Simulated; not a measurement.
{"formula": "SrSnSiS4", "space_group": "P2_1/m", "property": "electric field gradients and quadrupole couplings", "method": {"name": "r²SCAN", "program": "dft", "known_error": "In our tests on 74 crystals, 83 quadrupole couplings of various elements lay typically 10% from the measured ones, and within 25% four times in five, though small ones can be far off."}, "notes": ["The gradients are for atoms at rest. Vzz is the tensor's principal value of largest size. A coupling is the size of eQVzz/h, for the isotope's tabulated quadrupole moment Q (Stone, IAEA, INDC(NDS)-0833, 2021). A site's number counts its element's sites in the structure's order.", "Spin–orbit coupling is left out, which can move the gradients at and beside Sn. In our tests it moved some heavy elements' by next to nothing, and Bi's in Bi₂Se₃ by over half.", "The remaining notes are on the crystal's structure and ground state.", "The gap in r²SCAN is typically 20 to 30% too narrow, by our tests."], "caution": "Some of these results are doubtful; see the notes after them.", "values": {"sites": {"Sr": {"Vzz_1e21_V_per_m2": -3.92, "asymmetry": 0.4, "isotope": "87Sr", "quadrupole_coupling_size_MHz": 28.9, "highest_NQR_line_MHz": 4.75}, "Sn": {"Vzz_1e21_V_per_m2": -2.61, "asymmetry": 0.66}, "Si": {"Vzz_1e21_V_per_m2": 1.73, "asymmetry": 0.91}, "S1": {"Vzz_1e21_V_per_m2": 11.0, "asymmetry": 0.26, "Vzz_axis": "towards a neighbouring Si", "isotope": "33S", "quadrupole_coupling_size_MHz": 18.4, "highest_NQR_line_MHz": 9.33}, "S2": {"Vzz_1e21_V_per_m2": 9.57, "asymmetry": 0.08, "Vzz_axis": "towards a neighbouring Si", "isotope": "33S", "quadrupole_coupling_size_MHz": 16.1, "highest_NQR_line_MHz": 8.04}, "S3": {"Vzz_1e21_V_per_m2": 4.86, "asymmetry": 0.37, "Vzz_axis": "towards a neighbouring Si", "isotope": "33S", "quadrupole_coupling_size_MHz": 8.16, "highest_NQR_line_MHz": 4.17}}}, "structure": {"cell": {"a": 6.546, "b": 6.534, "c": 8.404, "beta": 107.64}, "sites": [["Sr", "2e", 0.2242, 0.25, 0.0427], ["Sn", "2e", 0.2343, 0.25, 0.5496], ["Si", "2e", 0.7807, 0.25, 0.2152], ["S", "2e", 0.5725, 0.25, 0.3601], ["S", "2e", 0.6455, 0.25, 0.9542], ["S", "4f", -0.0033, -0.0004, 0.7177]], "relaxed_in": "r²SCAN", "starting_structure": "a calculated one from the Alexandria database"}, "ground_state": {"method": "r²SCAN", "program": "dft", "energy_above_hull_meV_per_atom": 44, "magnetic_order": "none"}, "notes_on_the_results": {"notes": ["By Löwdin's projections, S1's p orbital along the axis of Vzz holds 1.35 electrons, and the two across it 1.70 each on average; S2's p orbital along the axis of Vzz holds 1.37 electrons, and the two across it 1.68 each on average; S3's p orbital along the axis of Vzz holds 1.42 electrons, and the two across it 1.61 each on average. These counts move charge from anions to cations, so they compare only between sites with like neighbours, and to about 0.03 electron. In our tests such counts followed large changes of a gradient, but not always those of about 10%.", "Where the asymmetry is near 1, Vzz's sign and axis say little."]}, "run_times": {"this_property": ["r²SCAN single point with electric field gradients (14 atoms, 120 k-points): 7 s on 16 vCPUs (AMD EPYC).", "r²SCAN single point (14 atoms, 120 k-points): 13 s on 16 vCPUs (AMD EPYC).", "Together these used 5.3 vCPU-minutes."]}}